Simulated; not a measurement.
{"property": "how strain changes a hop's barrier", "host": "bixbyite In2O3", "formula": "In2O3", "defect": "Be on a site of In paired with a vacancy of In", "symbol": "Be_In–v_In", "method": "Plane-wave PAW DFT, in a supercell of 160 sites with one k-point away from Γ, Gaussian smearing of 0.01 eV and no symmetry, at 0 K and without vibrations, dispersion or spin–orbit coupling. The starts are the lowest form and the highest saddle of the lowest path for long-range travel that a search with elastic bands had found in r²SCAN, without strain and with an older build. That path keeps the vacancy within 5.0 Å of the guest. r²SCAN relaxed the atoms to 0.005 eV/Å without strain, and to 0.01 at each strain of the series. The saddle, to twice those forces, came from a minimum-mode search that tested its curvature and order once but not its ends, and was mostly followed by relaxations across that mode and our own Newton steps along it. HSE06 and PBEsol each moved the atoms again, without strain. Each method has its own lattice and elastic constants, and its cutoff's middle is 570 eV in r²SCAN, 510 eV in HSE06 and 510 eV in PBEsol. Each relaxed cell was searched for lower electronic states. A strained one starts from the unstrained structure and magnetic order, so another form may come lower under strain. Dipoles come from the stress less the perfect supercell's, averaged over the defect's own symmetry. Charged formation energies have Kumagai and Oba's correction, with r²SCAN's static permittivity and its slope in the strain. Their dipoles take the band edge's own slope, in place of the program's estimated offset. A barrier is a plain difference of energies.", "known_error": "This kind missed its check against measurements. The main methods missed five measured migration volumes, all small, by 93% of their mean size on average. Only one was in a host with a gap, germanium, where r²SCAN has the right sign but over twice the size. No saddle's anisotropy was checked. A migration volume can depend on the supercell's size, mostly in oxides and Ge. In r²SCAN a larger supercell changed 13 of 77 migration volumes by over 10% and 0.5 Å³, with a median of 19% among those. Ten of them were among the 32 in oxides, and two among the five in Ge.", "definitions": "Strain and stress are positive in tension. The conventional cell's a lies along x and its b in the plane of x and y, and tensors are listed as xx, yy, zz, yz, xz and xy. The elastic dipole is minus the formation energy's slope in the strain, with the atoms' chemical potentials fixed. The relaxation volume is that energy's slope in the pressure, where 1 Å³ is 6.24 meV/GPa. It's the crystal's change of volume at a fixed number of sites. An atom's listed neighbours are only its nearest, and may leave out bonds that are over about a tenth longer. So these volumes and the series leave out the new site that a vacancy's atom may take elsewhere, which its formation volume and enthalpy would include. A charged defect's values depend on where its electrons go, and have the Fermi level tied to the valence band's top unless they name the conduction band. Where a strain splits either edge, dipoles and slopes take its mean. The barrier is the saddle's energy over the lowest form's, which needn't lie beside it, and leaves out the defect's formation. The migration dipole is the saddle's less the mean over the lowest form's orientations, and a positive migration volume means that pressure raises the barrier. Under biaxial strain the crystal is a film on the named plane with a free face, and under uniaxial stress a bar along the named direction with free sides, both by linear elasticity. Slopes are for the printed orientation under each equivalent plane or direction. The series takes at each sign the one that lowers the energy most, as if the defect could turn, and does so for the form and the saddle separately, so it gives the easiest copy of this hop, which needn't be enough for long-range travel. The barrier's slopes hold only while a strain splits the lowest form's orientations by less than kT.", "notes": ["The guest and the vacancy have formal charges of one sign, so the pair may not stay together.", "Another saddle on the path lay within 0.15 eV of this one, and could become the highest under strain.", "Another form lay within 0.15 eV of the lowest, and could fall below it under strain.", "This charge needn't be the stable one at a given Fermi level.", "In r²SCAN the correction for the charge's images gives +6 Å³ of the relaxation volume of the lowest form, which is less sure for that.", "In r²SCAN the correction for the charge's images gives +6 Å³ of the relaxation volume of the saddle, which is less sure for that."], "host_crystal": {"space_group": "Ia-3", "a_b_c_Å": {"r²SCAN": [10.157, 10.157, 10.157], "HSE06": [10.139, 10.139, 10.139], "PBEsol": [10.161, 10.161, 10.161]}, "volume_per_atom_Å3": {"r²SCAN": 13.1, "HSE06": 13.03, "PBEsol": 13.11}, "bulk_modulus_GPa": {"r²SCAN": 169, "HSE06": 171, "PBEsol": 159}, "elastic_constants_in_r²SCAN_GPa": {"C11": 254, "C12": 127, "C44": 65}, "band_gap_eV": {"r²SCAN": 1.67, "HSE06": 2.64, "PBEsol": 1.04}, "gap_under_pressure_meV_per_GPa": {"r²SCAN": 33.7, "HSE06": 37.1, "PBEsol": 33.1}}, "lowest_form": {"charge": -4, "net_spin_μB": 0, "structure_in_r²SCAN": {"point_group_within_0.1_Å": "1", "in_words": "One Be has 3 O at 1.53 to 1.67 Å, and lies 0.88 Å from a site of In, which in the perfect crystal has 6 neighbours at a mean 2.19 Å. A site of In, which in the perfect crystal has 6 neighbours at a mean 2.18 Å, is empty, with 5 O at 2.40 to 2.47 Å and 1 O at 2.81 Å from its middle. The host's other largest moves are O by 0.63 Å and O by 0.35 Å.", "nearest_atoms_Å": ["Be -1.53 -0.22 1.16", "O -0.39 -0.99 0.49", "O -2.16 1.00 0.31", "O -2.46 -0.99 2.31", "O 0.39 -1.23 -2.70", "O 2.92 -1.38 0.01", "O 0.06 1.80 -2.31", "O 2.68 1.69 0.41", "O 3.14 1.37 -2.64", "O 0.40 -1.38 3.17"]}, "Bader_charges_and_volumes_in_r²SCAN": "Be +1.76 e and 1.8 Å³; the perfect host's In +1.96 e and 12.3 Å³; the perfect host's O -1.30 e and 13.6 Å³", "elastic_dipole_eV": {"r²SCAN": [5.4, 4.9, 4.9, 3.9, 0.3, 0.3], "HSE06": [7.7, 7.2, 7.1, 3.9, 0.8, 0.5], "PBEsol": [4.3, 3.9, 3.8, 3.5, 0.5, 0.4]}, "relaxation_volume_Å3": {"r²SCAN": 4.8, "HSE06": 6.8, "PBEsol": 4.0}, "relaxation_volume_with_the_Fermi_level_at_the_conduction_band_Å3": {"r²SCAN": -16.8, "HSE06": -16.9, "PBEsol": -17.2}}, "saddle": {"charge": -4, "net_spin_μB": 0, "structure_in_r²SCAN": {"point_group_within_0.1_Å": "1", "in_words": "One Be has 3 O at 1.55 to 1.65 Å, and lies 0.76 Å from a site of In, which in the perfect crystal has 6 neighbours at a mean 2.19 Å. One O has 1 Be at 1.55 Å, 1 In at 1.98 Å and 1 In at 2.23 Å, and lies 0.63 Å from a site of O, which in the perfect crystal has 4 neighbours at a mean 2.19 Å. One In lies between the sites, with 2 O at 1.97 to 1.98 Å and 1 O at 2.18 Å. A site of In, which in the perfect crystal has 6 neighbours at a mean 2.18 Å, is empty, with 5 O at 2.17 to 2.41 Å and 1 O at 2.71 Å from its middle. A site of In, which in the perfect crystal has 6 neighbours at a mean 2.19 Å, is empty, with 3 O at 2.21 to 2.23 Å and 3 O at 2.47 to 2.57 Å from its middle. The host's other largest moves are O by 0.53 Å and O by 0.39 Å.", "nearest_atoms_Å": ["O 0.12 -0.11 1.03", "In -0.68 0.31 -0.74", "Be 1.47 -0.68 1.51", "O 2.12 -1.81 0.57", "O 2.39 0.17 2.58", "O -0.62 0.27 -2.70", "O -2.68 0.51 0.13", "O 2.20 0.30 -1.91", "O -0.68 2.58 0.50", "O -0.11 -2.39 -1.90", "O 2.26 2.67 0.10", "In -1.47 1.19 1.91", "O -2.61 -2.44 0.60", "O -3.12 -2.10 -2.35", "O -0.29 3.22 -2.41", "O -0.45 0.60 3.63"]}, "Bader_charges_and_volumes_in_r²SCAN": "Be +1.76 e and 1.7 Å³; O -1.41 e and 16.5 Å³; In +1.85 e and 15.6 Å³", "elastic_dipole_eV": {"r²SCAN": [3.0, 3.3, 11.5, -4.6, -1.5, -0.7], "HSE06": [6.2, 6.3, 14.7, -4.3, -2.0, -0.7], "PBEsol": [1.8, 1.9, 9.7, -4.0, -1.4, -0.5]}, "relaxation_volume_Å3": {"r²SCAN": 5.6, "HSE06": 8.5, "PBEsol": 4.5}, "relaxation_volume_with_the_Fermi_level_at_the_conduction_band_Å3": {"r²SCAN": -16.0, "HSE06": -15.3, "PBEsol": -16.7}}, "hop": {"largest_moves_between_its_ends": "In by (2.0, 2.4, -0.1) Å", "barrier_eV": {"r²SCAN": 1.99, "HSE06": 1.98, "PBEsol": 1.84}, "migration_dipole_eV": {"r²SCAN": [-2.0, -1.7, 6.5, -4.6, -1.5, -0.7], "HSE06": [-1.0, -0.9, 7.5, -4.3, -2.0, -0.7], "PBEsol": [-2.1, -2.0, 5.8, -4.0, -1.4, -0.5]}, "migration_volume_Å3": {"r²SCAN": 0.9, "HSE06": 1.7, "PBEsol": 0.6}, "slopes_of_the_barrier": {"meV_per_%_of_biaxial_strain": {"(0 0 1)": {"r²SCAN": 102, "HSE06": 92, "PBEsol": 98}, "(0 1 0)": {"r²SCAN": -63, "HSE06": -74, "PBEsol": -56}, "(1 0 0)": {"r²SCAN": -68, "HSE06": -75, "PBEsol": -59}}, "meV_per_%_of_strain_under_uniaxial_stress": {"[1 1 0]": {"r²SCAN": 43, "HSE06": 40, "PBEsol": 40}, "[1 -1 0]": {"r²SCAN": 26, "HSE06": 23, "PBEsol": 26}, "[1 0 -1]": {"r²SCAN": -41, "HSE06": -52, "PBEsol": -38}, "[1 0 1]": {"r²SCAN": -2, "HSE06": 2, "PBEsol": 0}, "[0 1 -1]": {"r²SCAN": -83, "HSE06": -83, "PBEsol": -73}, "[0 1 1]": {"r²SCAN": 37, "HSE06": 32, "PBEsol": 33}}}, "classical_rates_with_an_assumed_prefactor_of_1e13_per_s": {"at_400_°C": {"log10_of_hops_per_s": {"r²SCAN": -1.9, "HSE06": -1.8, "PBEsol": -0.8}, "factor_at_1_GPa_of_pressure": {"r²SCAN": 0.91, "HSE06": 0.83, "PBEsol": 0.94}, "range_of_the_methods_in_decades": 1.1}}}, "agreement_of_the_methods": "Each of the defect's volumes and slopes has 3 methods. Of the 13 that aren't close to zero, they agree on every sign, and their range is a median 13% of the largest size.", "series_in_r²SCAN": {"hydrostatic_pressure": {"volume_change_%": [-1.5, 0.0, 1.5], "pressure_GPa": [2.63, 0.0, -2.44], "lowest_form": {"mean_distance_from_Be_to_its_3_nearest_O_Å": [1.6, 1.605, 1.61], "mean_distance_from_an_empty_site_of_In_to_its_neighbours_Å": [2.465, 2.498, 2.531]}, "saddle": {"mean_distance_from_Be_to_its_3_nearest_O_Å": [1.596, 1.601, 1.607], "mean_distance_from_an_empty_site_of_In_to_its_neighbours_less_any_that_has_left_its_site_Å": [2.346, 2.37, 2.393]}, "barrier_eV": [2.002, 1.994, 1.974]}, "biaxial_strain_on_(0 0 1)_unless_another_is_named": {"strain_%": [-2.0, -1.0, 0.0, 1.0, 2.0], "stress_GPa": [-5.35, -2.6, 0.0, 2.47, 4.81], "volume_change_per_unit_strain": 1.0, "lowest_form": {"plane": ["(1 0 0)", "(1 0 0)", null, "(0 0 1)", "(0 0 1)"], "mean_distance_from_Be_to_its_3_nearest_O_Å": [1.596, 1.6, 1.605, 1.608, 1.611], "mean_distance_from_an_empty_site_of_In_to_its_neighbours_Å": [2.462, 2.48, 2.498, 2.521, 2.545]}, "saddle": {"plane": ["(0 0 1)", "(0 0 1)", null, "(1 0 0)", "(1 0 0)"], "mean_distance_from_Be_to_its_3_nearest_O_Å": [1.596, 1.599, 1.601, 1.604, 1.607], "mean_distance_from_an_empty_site_of_In_to_its_neighbours_less_any_that_has_left_its_site_Å": [2.338, 2.353, 2.37, 2.388, 2.407]}, "barrier_eV": [1.789, 1.895, 1.994, 1.924, 1.839]}, "uniaxial_stress_along_[1 1 0]_unless_another_is_named": {"strain_%": [-1.0, 0.0, 1.0], "stress_GPa": [-1.76, 0.0, 1.7], "volume_change_per_unit_strain": 0.34, "lowest_form": {"direction": ["[0 1 -1]", null, "[0 1 1]"], "mean_distance_from_Be_to_its_3_nearest_O_Å": [1.601, 1.605, 1.605], "mean_distance_from_an_empty_site_of_In_to_its_neighbours_Å": [2.493, 2.498, 2.506]}, "saddle": {"direction": ["[1 1 0]", null, "[0 1 -1]"], "mean_distance_from_Be_to_its_3_nearest_O_Å": [1.602, 1.601, 1.6], "mean_distance_from_an_empty_site_of_In_to_its_neighbours_less_any_that_has_left_its_site_Å": [2.365, 2.37, 2.373]}, "barrier_eV": [2.004, 1.994, 1.961]}}, "run_times": ["r²SCAN relaxation and search for lower states of the perfect supercell, in the DFT code (160 atoms): 91 s on 16 vCPUs (AMD EPYC).", "r²SCAN relaxation and search for lower states, in the DFT code (159 atoms): 307 s on 16 vCPUs (Intel Xeon).", "r²SCAN relaxations and searches for lower states under strain of the perfect supercell, in the DFT code, 6 runs (160 atoms): 135 to 267 s each on 16 vCPUs (AMD EPYC).", "r²SCAN relaxations and searches for lower states under strain, in the DFT code (159 atoms): 750 s on 16 vCPUs (AMD EPYC).", "r²SCAN saddle search and search for lower states, in the DFT code (159 atoms): 1,121 s on 16 vCPUs (Intel Xeon).", "r²SCAN saddle searches and searches for lower states under strain, in the DFT code (159 atoms): 1,021 s on 16 vCPUs (Intel Xeon).", "HSE06 relaxation and search for lower states of the perfect supercell, in the DFT code (160 atoms): 33 s on one H200.", "HSE06 relaxation and search for lower states, in the DFT code (159 atoms): 33 s on one H100.", "HSE06 saddle search and search for lower states, in the DFT code (159 atoms): 33 s on one H100.", "PBEsol relaxation and search for lower states of the perfect supercell, in the DFT code (160 atoms): 94 s on 8 vCPUs (AMD EPYC).", "PBEsol relaxation and search for lower states, in the DFT code (159 atoms): 192 s on 8 vCPUs (Intel Xeon).", "PBEsol saddle search and search for lower states, in the DFT code (159 atoms): 305 s on 8 vCPUs (Intel Xeon)."]}